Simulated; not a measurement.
{"formula": "NaGa2I8", "space_group": "C2/m", "property": "relaxed structure and formation energy", "method": {"name": "r²SCAN+rVV10", "program": "dft", "known_error": "On crystals of molecules or chains in our tests, it missed measured formation enthalpies by 0.07 eV per atom and volumes by 3% on average. Its competing phases and elements may have used any of our builds. Put on one zero, their energies agreed within 0.13 meV per atom in nine of ten, but about one magnetic run in fifty ended in another state."}, "notes": ["The values with spin–orbit coupling rest on a further run, with no atom moved and the spins started along c. All the others leave it out.", "The hull is built from a list of measured and predicted phases of these elements, in the same method. Most of those were relaxed by a learned potential and then loosely by DFT, which in a few left the potential's cell as it was.", "The states at the Fermi level are averaged over about 0.1 eV.", "A label such as I1 counts that element's sites, in the structure's order.", "The formation energy is relative to bcc Na, α-Ga and solid I₂.", "Our list of phases has no other structure of this formula, so none was compared.", "Without a U, r²SCAN+rVV10 can turn an insulating oxide or halide with moments into a metal.", "r²SCAN+rVV10 can give a metal moments that are too large, or that the real one lacks, and can choose the wrong order."], "caution": "Some of these results are doubtful; see the notes after them.", "values": {"formation_energy_eV_per_atom": -0.615, "energy_above_hull_meV_per_atom": 61, "cohesive_energy_eV_per_atom": 2.33, "band_gap_eV": 0.0, "states_at_fermi_level_per_eV_per_atom": 0.36, "unenhanced_sommerfeld_coefficient_mJ_per_K2_per_mol_of_atoms": 0.85, "density_g_per_cm3": 4.46, "volume_Å3_per_atom": 39.9, "magnetic_order": "ferromagnetic", "kind_of_order_is_decided_in_this_method": false, "net_moment_μB_per_formula_unit": 0.71, "formation_energy_with_spin_orbit_eV_per_atom": -0.613, "band_gap_with_spin_orbit_eV": 0.0, "dimensions_of_bonding": 1, "is_polar": false, "nearest_neighbours_Å": {"Ga–I": 2.55, "Na–I": 3.11}, "neighbours": {"Na": "6 I (4 at 3.11 and 2 at 3.27 Å) [NaI₆ octahedron, angles 82 to 98°]", "Ga": "4 I (2 at 2.55, 1 at 2.57 and 1 at 2.58 Å) [GaI₄ tetrahedron]", "I1": "1 Ga at 2.58 Å and 1 Na at 3.27 Å", "I2": "1 Ga at 2.57 Å", "I3": "1 Ga at 2.55 Å and 1 Na at 3.11 Å"}, "shortest_distances_of_other_pairs_Å": {"Na–Ga": 3.82}, "lowest_mixture_of_other_formulas": [{"formula": "NaGaI4", "space_group": "P2_1/c", "share_of_atoms": 0.545, "formation_energy_eV_per_atom": -0.876, "structure_is_by_analogy": true}, {"formula": "GaI3", "space_group": "P2_1/c", "share_of_atoms": 0.364, "formation_energy_eV_per_atom": -0.543, "structure_is_from": "the Materials Project"}, {"formula": "I2", "share_of_atoms": 0.091}], "energy_above_that_mixture_meV_per_atom": 61}, "structure": {"cell": {"a": 15.746, "b": 7.848, "c": 7.107, "beta": 91.74}, "sites": [["Na", "2a", 0, 0, 0], ["Ga", "4i", 0.166, 0, 0.6195], ["I", "4i", 0.1755, 0, 0.2578], ["I", "4i", 0.3186, 0, 0.7574], ["I", "8j", 0.0858, 0.2604, 0.7357]], "relaxed_in": "r²SCAN+rVV10", "before_relaxation": {"source": "a calculated one from the Alexandria database", "space_group": "C2/m", "cell": {"a": 15.911, "b": 10.441, "c": 7.207, "beta": 104.78}, "sites": [["Na", "2a", 0, 0, 0], ["Ga", "4i", 0.1737, 0, 0.6702], ["I", "4i", 0.1873, 0, 0.3235], ["I", "4i", 0.3254, 0, 0.9061], ["I", "8j", 0.0891, 0.1998, 0.7453]]}}, "notes_on_the_results": {"notes": ["DFT reaches this structure both by itself and after a learned potential has taken the relaxation's first steps. No distortion of lower symmetry was looked for, except any that an order of spins or orbitals brings, so the crystal may be unstable against one.", "The crystal's relaxation moved far from the starting structure.", "Through its 6 I, Na shares edges with 2 Ga, and corners with 2 Ga. Through its 4 I, Ga shares an edge with 1 Na, and a corner with 1 Na.", "The strongest bonds, judged by their lengths, form chains, and the shortest contact between those is I–I at 3.76 Å.", "The magnetic order is undecided, since a rougher run with opposed spins, which are slight within the atomic spheres, ended near or below parallel spins and wasn't followed up.", "Its Fermi level lies about 0.4 eV below a gap of about 1.9 eV, with 1 hole between them for every 11 atoms.", "Its states at the Fermi level have no value with spin–orbit coupling, since the ground state and the further runs with it and without it don't all have the same net moment, which may or may not be the coupling's doing."]}, "run_times": {"relaxation_and_ground_state": ["The learned potential PET-MAD, first guess at the structure, which DFT may not use (11 atoms): 14 s on 4 vCPUs (AMD EPYC).", "r²SCAN+rVV10 single point, 3 runs (11 atoms): from 23 s (48 k-points, light settings) to 28 s (24 k-points, spin-polarised) on 4 vCPUs (Intel Xeon), summing to 79 s.", "r²SCAN+rVV10 single point, 7 runs (spin-polarised, light settings): from 9 s to 44 s (both of those: 11 atoms, 48 k-points) on 16 vCPUs (Intel Xeon), summing to 2.2 min.", "r²SCAN+rVV10 relaxation, 7 runs (11 atoms): from 13 s (36 k-points, spin-polarised, 4 steps) to 1.9 min (90 k-points, spin-polarised, 6 steps) on 16 vCPUs (Intel Xeon), summing to 6.2 min.", "r²SCAN+rVV10 single point with band energies, 2 runs (11 atoms, 245 k-points, spin-polarised): 55 s (bands at 30 k-points) and 95 s (bands at 168 k-points) on 16 vCPUs (Intel Xeon).", "r²SCAN+rVV10 single point with density of states, 2 runs (11 atoms, 48 k-points, 384-point k-mesh for the density of states, spin-polarised): 37 to 40 s each on 16 vCPUs (Intel Xeon).", "r²SCAN+rVV10+SOC single point with density of states (11 atoms, 48 k-points, 384-point k-mesh for the density of states): 1.9 min on 16 vCPUs (Intel Xeon).", "Together these used 3.9 vCPU-hours."]}}